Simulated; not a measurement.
{"formula": "C32H26CoF6N4O6", "space_group": "P-1", "property": "band gap", "method": {"name": "HSE06, without phonons or spin–orbit coupling", "program": "dft", "known_error": "In our tests on 44 magnetic insulators of 3d metals, HSE06 missed the measured gap, mostly an edge of absorption, by 0.7 eV on average, and was usually too wide."}, "notes": ["Excitations within a partly filled d shell can absorb light far below this gap.", "The remaining notes are on the crystal's structure and ground state.", "r²SCAN+rVV10 can choose the wrong magnetic order, or give one to a crystal that really has none."], "caution": "The crystal's structure or ground state is in some doubt; see the notes after the results.", "values": {"band_gap_eV": 3.1, "gap_type": "direct", "valence_top_at": "Γ", "conduction_bottom_at": "Γ", "least_direct_gap_eV": 3.1}, "structure": {"cell": {"a": 5.434, "b": 11.287, "c": 12.338, "alpha": 96.41, "beta": 86.21, "gamma": 75}, "sites": [["N", "2i", 0.0475, 0.1721, 0.9634], ["N", "2i", 0.2125, 0.3303, 0.9533], ["H", "2i", -0.1831, 0.3343, 0.5573], ["H", "2i", 0.2176, 0.7819, 0.1573], ["H", "2i", -0.0115, 0.4127, 0.8294], ["H", "2i", 0.1833, 0.9398, 0.4237], ["H", "2i", 0.2749, 0.5038, 0.8328], ["H", "2i", 0.2824, 0.8663, 0.5886], ["H", "2i", 0.108, 0.2069, 0.6705], ["H", "2i", 0.22, 0.9285, 0.8153], ["H", "2i", 0.3424, 0.1969, 0.0626], ["H", "2i", 0.5156, 0.6544, 0.8741], ["H", "2i", 0.4438, 0.9572, 0.8832], ["H", "2i", 0.5746, 0.7428, 0.7024], ["H", "2i", 0.3952, 0.1045, 0.7653], ["Co", "1a", 0, 0, 0], ["C", "2i", -0.0676, 0.2411, 0.8864], ["C", "2i", -0.0677, 0.3799, 0.3501], ["C", "2i", 0.033, 0.3386, 0.8784], ["C", "2i", 0.2016, 0.9902, 0.2222], ["C", "2i", 0.0144, 0.2903, 0.526], ["C", "2i", 0.2138, 0.2282, 1.0027], ["C", "2i", 0.1042, 0.3051, 0.4213], ["C", "2i", 0.3717, 0.502, 0.9065], ["C", "2i", 0.3777, 0.9043, 0.3841], ["C", "2i", 0.179, 0.2195, 0.5897], ["C", "2i", 0.417, 0.9263, 0.2806], ["C", "2i", 0.359, 0.4152, 0.977], ["C", "2i", 0.4786, 0.8213, 0.5557], ["C", "2i", 0.511, 0.5869, 0.9294], ["C", "2i", 0.5636, 0.8354, 0.4494], ["C", "2i", 0.3567, 0.2478, 0.3798], ["O", "2i", 0.0204, 0.975, 0.73], ["O", "2i", 0.2579, 1.0007, 0.1214], ["O", "2i", 0.3127, 0.9114, 0.8823], ["F", "2i", -0.1338, 0.3087, 0.2671], ["F", "2i", 0.2863, 0.5475, 0.5958], ["F", "2i", 0.0498, 0.4554, 0.3003]], "relaxed_in": "r²SCAN+rVV10", "starting_structure": "a measured one from the Crystallography Open Database"}, "ground_state": {"method": "r²SCAN+rVV10", "program": "dft", "energy_above_hull_meV_per_atom": 266, "band_gap_eV": 1.34, "magnetic_order": "ferromagnetic", "kind_of_order_is_decided_in_this_method": false}, "notes_on_the_results": {"notes": ["Both edges belong to the minority spin.", "The remaining notes are on the crystal's structure and ground state.", "The crystal's relaxation moved far from the starting structure.", "Its volume ends 12% smaller and its cell's c ends 6% shorter than in the measured structure from which it began. The calculation leaves out thermal and zero-point expansion.", "The magnetic order is undecided, since the lowest states are too close to rank with confidence.", "The gap depends on the order: in r²SCAN+rVV10 and on the same k-points, another state, with opposed spins and no net moment, has a gap that is 0.06 eV wider."]}, "run_times": {"this_property": ["HSE06 single point with band energies (75 atoms, 12 k-points, bands at 4 k-points, spin-polarised): 1.9 min on 32 vCPUs (AMD EPYC)."]}}